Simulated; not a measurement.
{"material": "amorphous Ge₁₄Sb₅Te₈₁", "family": "selector and phase-change alloys", "design": {"base": "Te", "second": "Sb", "second_percent": 5, "third": "Ge", "third_percent": 14, "fourth": null, "fourth_percent": 0}, "nominal_atomic_percent": {"Ge": 14.0, "Sb": 5.0, "Te": 81.0}, "method": "One cell of this glass, which learned potentials quenched from the melt and DFT then relaxed. One cell's values scatter about the glass's. The melts were cooled under a load, which was chosen to bring six trial glasses near their measured densities. So fast a quench leaves more disorder than a real glass has, and the composition may really crystallise or unmix. VASP then calculated the cells in r²SCAN+rVV10 at one k-point, without spin. A learned potential proposes how the ions follow a strain or a field, and directions in which it slides are pinned. That can leave one cell's modulus a fifth too high. The moduli are Voigt's averages, an upper bound. Neighbours are counted within 0.4 Å of the sum of their covalent radii but not across four-membered rings, and their means are over the atoms. The mean bond length averages each kind of bond's median. The formation energy is from the elements' crystals and molecules, with no correction. The electrons' responses are plain r²SCAN's. The spectrum is of independent electrons on a finer mesh, with the empty bands raised by HSE06's shift. Tauc's line is fitted where α is 100,000 to 400,000 per cm. The index is at 1550 nm, from that spectrum alone. The index leaves out the defects' absorption, below the Tauc gap or under 0.25 eV in r²SCAN. A nearly gapless cell's index can be a fifth from the others'.", "check_against_measurements": {"summary": "Against measurements on chalcogenide films and glasses, this method's mean error, and its root-mean-square error in a change, were: density 3% low and 4% (32 cases, and 1 with no value); Young's modulus 14% low and 20% (32 cases); index 7% high and 11% (18 cases); dielectric constant κ 4% high and 24% (8 cases, and 2 with no value); Tauc gap 22% low and 29% (27 cases). Over amorphous materials of all sorts, they were 1% high and 2% for 50 bond lengths, and 1% high and 13% for 53 coordination numbers. Between like materials the Tauc gap did no better than predicting no change. There were too few cases to judge dielectric constant κ. No formation energy or thermal conductivity was compared.", "properties": {"density": {"bar": "met", "least_change_taken_as_resolved": "10%"}, "Young's modulus": {"bar": "missed, with an error in a change of 20%, against a bar of 13% and 44% for predicting no change", "least_change_taken_as_resolved": "22%"}, "refractive index": {"bar": "missed, with an error in a change of 11%, against a bar of 3.5% and 22% for predicting no change", "least_change_taken_as_resolved": "13%"}, "mean bond length": {"bar": "missed, with an error in a change of 2.7% among films, against a bar of 2% and 22% for predicting no change", "least_change_taken_as_resolved": "4%"}, "mean coordination number": {"bar": "missed, with an error in a change of 13% (15% among films), against a bar of 10% and 69% for predicting no change", "least_change_taken_as_resolved": "17%"}}, "failed": {"Tauc gap, between like materials": "an error in a change of 29%, against a bar of 9% and 24% for predicting no change"}}, "atoms_in_the_cell": {"Ge": 14, "Sb": 6, "Te": 82}, "density_g_per_cm3": 5.6, "youngs_modulus_gpa": 22.529, "mean_coordination": 2.529, "mean_bond_length_angstrom": 2.778, "formation_energy_ev_per_atom": 0.072, "bulk_modulus_gpa": 16.438, "shear_modulus_gpa": 8.858, "failures": [], "structure_from_the_learned_potential": {"cubic_cell_side_angstrom": 15.237, "positions_angstrom": {"Ge": [[0.67, 3.553, 3.215], [6.977, 2.894, 8.034], [3.37, 2.609, 0.642], [13.415, 6.865, 13.755], [10.841, 14.748, 15.129], [7.491, 10.834, 10.687], [10.462, 4.291, 14.536], [7.081, 10.291, 3.738], [3.682, 12.049, 4.091], [7.608, 6.595, 13.486], [12.177, 4.262, 6.754], [7.488, 6.654, 2.23], [5.58, 0.678, 5.069], [0.406, 13.251, 11.612]], "Sb": [[4.322, 12.567, 12.04], [9.388, 5.064, 9.923], [13.405, 13.905, 15.071], [8.202, 13.375, 13.075], [2.392, 11.031, 8.383], [11.029, 11.145, 1.763]], "Te": [[7.279, 8.658, 9.268], [14.632, 9.043, 4.721], [3.359, 10.062, 10.867], [5.136, 1.072, 7.604], [1.618, 5.38, 10.396], [10.081, 11.348, 10.536], [8.692, 13.398, 0.65], [2.755, 3.262, 8.937], [14.652, 11.386, 9.967], [7.582, 9.04, 1.311], [12.26, 4.695, 10.46], [14.462, 4.496, 13.341], [2.747, 1.752, 12.078], [1.018, 12.276, 13.899], [6.623, 10.688, 13.147], [6.061, 6.382, 4.414], [9.382, 7.7, 10.913], [1.269, 7.128, 3.422], [0.64, 3.255, 5.865], [0.396, 9.238, 11.617], [1.365, 1.1, 15.235], [12.121, 2.552, 8.713], [2.864, 9.261, 1.583], [12.599, 9.899, 6.687], [6.124, 12.897, 9.838], [0.941, 8.587, 7.796], [15.177, 8.266, 15.077], [8.391, 1.673, 9.944], [9.61, 11.496, 4.16], [11.917, 3.264, 4.368], [12.958, 8.216, 11.606], [4.783, 9.673, 7.288], [1.64, 15.008, 6.211], [3.945, 9.435, 4.397], [4.083, 13.294, 6.407], [5.448, 1.401, 11.166], [6.331, 5.205, 8.934], [8.625, 3.134, 6.049], [8.85, 3.097, 1.051], [13.486, 1.128, 5.162], [7.642, 8.232, 5.616], [2.482, 14.257, 10.379], [1.403, 12.501, 2.897], [12.728, 8.779, 2.541], [6.781, 2.652, 3.773], [9.854, 5.714, 3.005], [8.991, 14.618, 8.543], [13.215, 11.482, 13.689], [3.051, 4.596, 6.504], [11.07, 6.812, 14.919], [10.956, 1.282, 1.809], [10.03, 0.584, 12.903], [13.677, 14.011, 8.437], [11.681, 12.997, 6.803], [3.362, 0.468, 3.683], [5.329, 1.103, 1.587], [3.939, 3.871, 13.668], [14.364, 5.677, 6.801], [12.866, 13.082, 2.536], [0.282, 12.716, 5.402], [14.454, 5.552, 2.405], [12.717, 2.983, 15.025], [3.081, 4.307, 2.594], [3.082, 7.187, 8.92], [5.325, 6.52, 12.004], [1.855, 6.228, 14.343], [14.189, 0.188, 11.999], [6.728, 12.038, 6.282], [15.137, 1.163, 2.434], [4.088, 7.963, 14.1], [3.912, 11.655, 0.463], [5.863, 15.151, 13.476], [8.577, 4.145, 12.657], [10.617, 0.367, 6.429], [10.229, 5.995, 7.067], [6.471, 5.078, 0.472], [11.87, 14.677, 10.684], [7.545, 14.204, 4.607], [12.423, 7.569, 8.164], [5.682, 12.636, 2.444], [10.428, 8.146, 4.17], [10.355, 11.039, 13.269]]}}, "structure_relaxed_by_dft": {"cubic_cell_side_angstrom": 15.355, "positions_angstrom": {"Ge": [[0.827, 3.603, 3.254], [6.998, 2.99, 8.196], [3.568, 2.687, 0.645], [13.62, 6.791, 14.065], [10.944, 14.805, 15.21], [7.544, 10.876, 10.71], [10.694, 4.193, 14.585], [6.967, 10.412, 3.841], [3.708, 12.081, 4.103], [7.635, 6.775, 14.019], [12.298, 4.339, 6.648], [7.279, 6.655, 2.391], [5.713, 0.639, 5.128], [0.446, 13.125, 11.619]], "Sb": [[4.282, 12.378, 11.933], [9.425, 5.187, 10.079], [13.503, 13.965, 15.176], [8.173, 13.184, 13.378], [2.362, 11.097, 8.273], [10.995, 11.196, 1.727]], "Te": [[7.289, 8.755, 9.212], [14.071, 9.922, 5.047], [3.082, 9.636, 10.66], [5.087, 1.315, 7.616], [1.459, 5.7, 10.524], [10.129, 11.516, 10.615], [8.77, 13.546, 0.753], [2.749, 3.529, 9.184], [14.637, 11.355, 9.944], [7.288, 9.054, 1.47], [12.424, 4.949, 10.357], [14.961, 4.56, 13.757], [3.09, 2.032, 12.193], [0.98, 12.024, 13.905], [6.748, 10.622, 13.213], [6.066, 6.44, 4.722], [9.673, 7.951, 10.584], [1.32, 7.328, 3.759], [0.654, 3.328, 5.922], [0.067, 8.948, 11.326], [1.536, 1.268, 15.207], [12.425, 2.674, 8.673], [3.271, 8.316, 1.896], [12.083, 9.987, 6.899], [6.182, 12.97, 9.941], [1.046, 8.718, 7.253], [15.285, 8.45, 15.24], [8.514, 1.792, 10.021], [9.604, 11.517, 4.173], [12.061, 3.333, 4.248], [12.774, 8.011, 11.943], [4.904, 9.863, 7.515], [1.797, 15.214, 6.093], [4.112, 9.478, 4.394], [4.12, 13.437, 6.373], [5.633, 1.009, 11.834], [6.428, 5.273, 9.264], [8.654, 3.179, 6.173], [9.26, 2.821, 0.972], [13.605, 1.187, 5.059], [7.712, 8.415, 5.667], [2.538, 14.144, 10.445], [1.416, 12.48, 2.922], [12.786, 8.997, 2.6], [6.896, 2.641, 3.761], [9.674, 5.729, 3.039], [9.337, 14.915, 8.673], [13.433, 11.521, 13.806], [2.92, 4.861, 6.677], [11.571, 6.43, 0.298], [11.14, 1.053, 1.92], [10.187, 0.676, 13.051], [13.762, 14.131, 8.492], [11.758, 13.182, 6.81], [3.518, 0.48, 3.632], [5.544, 1.145, 1.542], [4.124, 4.097, 13.847], [14.261, 6.025, 6.824], [12.875, 13.143, 2.463], [0.229, 12.929, 5.401], [14.846, 5.741, 2.496], [12.654, 2.772, 13.62], [3.214, 4.377, 2.569], [2.967, 7.333, 8.772], [5.536, 6.912, 12.259], [2.003, 6.637, 14.768], [14.547, 0.09, 11.911], [6.859, 12.066, 6.402], [0.114, 1.236, 2.355], [3.995, 8.528, 13.896], [3.956, 12.099, 0.402], [5.183, 14.35, 13.903], [8.642, 4.449, 12.873], [10.833, 0.494, 6.397], [10.134, 5.794, 7.066], [6.442, 5.092, 0.523], [12.049, 14.927, 10.808], [7.717, 14.256, 4.769], [12.337, 7.45, 8.351], [5.69, 12.76, 2.47], [10.265, 8.265, 4.026], [10.428, 11.171, 13.34]]}}, "run_times": ["melt and quench on a learned NEP in LAMMPS, and an anneal on PET-MAD-S 1.6, 6 runs (97 to 102 atoms): 1,028 to 1,379 s each on 4 vCPUs (AMD EPYC).", "r²SCAN+rVV10 relaxation in VASP, 6 runs (97 to 102 atoms): 1,617 to 3,005 s each on 16 vCPUs (AMD EPYC, Intel Xeon).", "r²SCAN response to a field in VASP, 2 runs (97 to 102 atoms): 5,044 to 7,239 s each on 16 vCPUs (AMD EPYC).", "r²SCAN+rVV10 elastic constants in VASP, 6 runs (97 to 102 atoms): 841 to 2,002 s each on 16 vCPUs (AMD EPYC, Intel Xeon).", "HSE06 levels in VASP, 4 runs (97 to 102 atoms): 176 to 230 s each on 16 vCPUs (AMD EPYC, Intel Xeon).", "r²SCAN optical spectrum in VASP, 4 runs (97 to 102 atoms): 527 to 794 s each on 16 vCPUs (AMD EPYC, Intel Xeon).", "r²SCAN response to a field in VASP, with no result, 2 runs: 9,783 to 21,460 s each on 16 vCPUs (AMD EPYC)."]}